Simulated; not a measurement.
{"subject": "a clean grain boundary", "material": "Al (fcc)", "boundary": "Σ5 (740)/(810)[001] asymmetric tilt boundary", "method": "Plane-wave PAW DFT in our DFT code, at 0 K, without vibrations or spin–orbit coupling. The cell is a periodic bicrystal of 113 atoms, with two equivalent boundaries about 14 Å apart. r²SCAN relaxed its atoms (to 0.01 eV/Å, from a shaken start in place of the program's test for saddles) and its third vector, with the other two held at r²SCAN's bulk lattice. The boundary's energy is the bicrystal's excess over the perfect crystal, on the same k-points in the plane. The work of separation is the energy to part one boundary into two faces in the same repeat, so it has no plastic work and no larger reconstruction. The faces are as the cut leaves them, and may keep part of the boundary. r²SCAN relaxed the faces on a coarser mesh, and their energy is on the bicrystal's. The values in PBEsol and RPBE are single points on r²SCAN's structures, scaled evenly to each method's own bulk volume. The bicrystal's mesh has 72 k-points, a Gaussian smearing of 0.15 eV is extrapolated to none, and the smooth cutoff's middle is 450 eV in r²SCAN, 450 eV in PBEsol and 450 eV in RPBE. The search for lower electronic states was on for these energies.", "search": "Potentials only proposed the structures. 6,295 trials, many with annealing, varied the grains' slide and the boundary's number of atoms, in repeats of up to 2 coincidence cells. Most ran on the learned potential NEP89, and the learned potential PET-MAD ranked the best. The first two searches, which were independent, did not end on the same energy. r²SCAN relaxed 7 candidates, and this is the lowest that ended soundly, or the simplest within 0.003 J/m² plus 0.7% of it. The cut is the weakest that the potential found among 91 flat and wavy ones.", "lab_check": "This sort missed its lab check, of clean boundaries in metals. The median of three of our higher-energy boundaries stood for a polycrystal. The energies were measured hot, and ours are at 0 K. Works of separation are unchecked.", "our_tests": "These are of samples from all our crystals. Of 62 boundaries searched again, about three times as long and from other seeds, 4 fell by 3 to 5% in energy and no other by over 1%. In 30, grains 1.7 times as thick changed the energy by 1.3% on average (at most 6.5%), and the excess volume by 0.03 Å (10% of its mean). Relaxing 13 again, with no symmetry and the program's own tolerances and test for saddles, left 12 within 0.5%, while one grain of the other transformed. On six, VASP's r²SCAN was within 3% of our DFT code's in the work of separation, and in the energy within 4%, or 0.003 J/m² for a twin of 0.02.", "geometry": {"disorientation_deg": 36.9, "lower_grain's_directions": {"x": "[001]", "y": "[4-70]"}, "r²SCAN_lattice_constants_A": [3.995, 3.995, 3.995], "in_series": ["the misorientation of the (310) twin, on other planes through [001], at 11.3° (the plane's inclination to (310))"]}, "boundary_energy_J_m2": {"r²SCAN": 0.666, "PBEsol": 0.57, "RPBE": 0.5}, "work_of_separation_J_m2": {"r²SCAN": 1.62, "PBEsol": 1.78, "RPBE": 1.35}, "agreement": "The methods agree on the sign of the boundary's energy, and span 25% of r²SCAN's value. The methods agree on the sign of the work of separation, and span 27% of r²SCAN's value.", "r²SCAN_plain_faces": {"about": "r²SCAN relaxed the perfect crystal's slab, 14 Å thick or more and in its smallest repeat, at the flat cut on this plane that the potential found weakest. Where the grains' planes differ, it's the mean of their two slabs. The work to those faces is the work of that cleaving less the boundary's energy.", "work_of_cleaving_the_perfect_crystal_J_m2": 2.27, "work_of_separation_to_those_faces_J_m2": 1.6}, "r²SCAN_form": {"about": "A bond joins atoms within 3.41 Å. An atom is disturbed if its nearest shells, of twelve or more atoms, lie, as a root mean square, over a tenth of the shortest bond from their places in either grain. A hole's radius is the distance from its middle to the nearest nucleus. Counts are for one boundary.", "excess_volume_A3_per_A2": 0.44, "repeat_in_coincidence_cells": 1, "repeat's_area_A2": 64.3, "the_boundary's_plane_is": "no mirror or glide plane", "disturbed_atoms_per_nm2": 28.0, "net_bonds_missing_per_nm2": 20.2, "bonds_cut_in_separation_per_nm2": 34.2, "shortest_distances_A": {"bicrystal": {"Al–Al": 2.54}, "bulk": {"Al–Al": 2.82}}, "roomiest_hole's_radius_A": {"bicrystal": 2.31, "bulk": 2.0}}, "r²SCAN_sites": {"about": "The 12 most disturbed of the boundary's unlike sites, and then the bulk's.", "columns": ["element", "height_over_the_boundary_A", "in_each_repeat", "bonds", "shortest_bond_A", "mean_bond_A", "voronoi_volume_A3"], "rows": [["Al", -0.06, 1, 10, 2.68, 2.81, 16.9], ["Al", -1.27, 1, 11, 2.7, 2.87, 17.3], ["Al", 0.68, 1, 14, 2.91, 3.1, 20.2], ["Al", 0.48, 1, 10, 2.6, 2.83, 17.2], ["Al", 1.67, 1, 10, 2.58, 2.8, 16.9], ["Al", -0.77, 1, 10, 2.54, 2.75, 15.9], ["Al", -0.9, 1, 10, 2.58, 2.8, 17.2], ["Al", -0.81, 1, 10, 2.9, 2.93, 19.6], ["Al", 1.12, 1, 10, 2.54, 2.75, 16.1], ["Al", 1.08, 1, 11, 2.74, 2.86, 17.4], ["Al", -2.12, 1, 10, 2.6, 2.79, 16.9], ["Al", 0.61, 1, 10, 2.8, 2.85, 18.5], ["Al", "bulk", null, 12, 2.82, 2.82, 15.9]]}, "r²SCAN_other_forms": [{"repeat_in_coincidence_cells": 2, "boundary_energy_J_m2": 0.668, "excess_volume_A3_per_A2": 0.46}, {"repeat_in_coincidence_cells": 1, "boundary_energy_J_m2": 0.669, "excess_volume_A3_per_A2": 0.48}], "r²SCAN_structure": {"about": "The relaxed bicrystal, in Cartesian Å. One boundary lies at z = 14.44, and the other at about 0.", "cell": [[3.995, 0.0, 0.0], [-1.997, 16.103, 0.0], [0.0, -4.13, 28.877]], "atoms": ["Al 0.00 1.73 0.46", "Al 2.00 9.01 0.50", "Al 0.00 13.59 0.59", "Al 0.00 4.68 0.96", "Al 2.00 0.10 1.20", "Al 2.00 11.78 1.47", "Al 0.00 7.34 1.81", "Al 2.00 2.88 2.00", "Al 2.00 14.52 2.21", "Al 0.00 10.04 2.41", "Al 2.00 5.59 2.69", "Al 0.00 1.10 3.05", "Al 0.00 12.76 3.24", "Al 2.00 8.33 3.42", "Al 0.00 3.86 3.72", "Al 0.00 15.49 3.97", "Al 2.00 11.02 4.18", "Al 0.00 6.58 4.48", "Al 2.00 2.13 4.72", "Al 2.00 13.75 4.95", "Al 0.00 9.30 5.18", "Al 2.00 4.85 5.45", "Al 0.00 0.37 5.71", "Al 0.00 12.01 5.94", "Al 2.00 7.57 6.18", "Al 0.00 3.11 6.45", "Al 0.00 14.73 6.69", "Al 2.00 10.27 6.92", "Al 0.00 5.83 7.20", "Al 2.00 1.37 7.44", "Al 2.00 12.99 7.68", "Al 0.00 8.54 7.95", "Al 2.00 4.09 8.19", "Al 0.00 -0.37 8.41", "Al 0.00 11.25 8.68", "Al 2.00 6.80 8.95", "Al 0.00 2.35 9.18", "Al 0.00 13.98 9.41", "Al 2.00 9.52 9.65", "Al 0.00 5.08 9.95", "Al 2.00 0.62 10.15", "Al 2.00 12.24 10.41", "Al 0.00 7.77 10.71", "Al 2.00 3.35 10.88", "Al 0.00 -1.10 11.08", "Al 0.00 10.51 11.44", "Al 2.00 6.06 11.72", "Al 0.00 1.59 11.92", "Al 0.00 13.22 12.13", "Al 2.00 8.77 12.32", "Al 0.00 4.32 12.66", "Al 2.00 -0.10 12.93", "Al 2.00 11.43 13.16", "Al 2.00 2.52 13.54", "Al 0.00 7.09 13.63", "Al 0.00 -1.73 13.66", "Al 2.00 5.12 14.37", "Al 2.00 8.77 14.92", "Al 0.00 10.77 15.05", "Al 0.00 0.82 15.12", "Al 2.00 -1.33 15.52", "Al 2.00 12.67 15.56", "Al 2.00 2.69 16.11", "Al 0.00 4.68 16.26", "Al 2.00 6.64 16.58", "Al 0.00 8.56 16.81", "Al 2.00 10.51 17.14", "Al 0.00 12.52 17.37", "Al 0.00 -1.52 17.52", "Al 2.00 0.42 17.63", "Al 0.00 2.38 17.95", "Al 2.00 4.39 18.29", "Al 0.00 6.35 18.52", "Al 2.00 8.33 18.84", "Al 0.00 10.30 19.08", "Al 2.00 12.30 19.32", "Al 2.00 -1.80 19.51", "Al 0.00 0.18 19.69", "Al 2.00 2.13 19.96", "Al 0.00 4.12 20.23", "Al 2.00 6.11 20.52", "Al 0.00 8.09 20.80", "Al 2.00 10.08 21.06", "Al 0.00 12.06 21.30", "Al 0.00 -2.07 21.50", "Al 2.00 -0.09 21.71", "Al 0.00 1.89 21.94", "Al 2.00 3.88 22.21", "Al 0.00 5.87 22.48", "Al 2.00 7.85 22.78", "Al 0.00 9.84 23.05", "Al 2.00 11.79 23.32", "Al 2.00 -2.33 23.50", "Al 0.00 -0.33 23.69", "Al 2.00 1.67 23.92", "Al 0.00 3.65 24.17", "Al 2.00 5.62 24.48", "Al 0.00 7.58 24.72", "Al 2.00 9.59 25.06", "Al 0.00 11.55 25.37", "Al 0.00 -2.61 25.49", "Al 2.00 -0.55 25.63", "Al 0.00 1.47 25.86", "Al 2.00 3.41 26.20", "Al 0.00 5.33 26.42", "Al 2.00 7.29 26.75", "Al 0.00 9.28 26.89", "Al 0.00 -0.70 27.45", "Al 2.00 -2.80 27.48", "Al 2.00 11.16 27.89", "Al 2.00 1.20 27.96", "Al 0.00 3.20 28.09", "Al 0.00 6.85 28.63"]}, "run_times": ["search for the boundary's low forms, on the learned potential NEP89 (in LAMMPS) and the learned potential PET-MAD, 4 runs: 1,228 to 1,709 s each on 16 vCPUs (AMD EPYC, Intel Xeon).", "r²SCAN relaxation of the bulk, in our DFT code (1 atoms): 8 s on 16 vCPUs (AMD EPYC).", "r²SCAN relaxation of one form of the boundary, with single points of it and of the perfect crystal, in our DFT code, 4 runs (226 atoms): 814 to 923 s each on 32 vCPUs (AMD EPYC 9755).", "r²SCAN relaxation of one form of the boundary, with single points of it and of the perfect crystal, in our DFT code, 3 runs (110 to 113 atoms): 171 to 513 s each on 16 vCPUs (AMD EPYC, AMD EPYC 9755, Intel Xeon).", "r²SCAN single points of the bicrystal and the perfect crystal, in our DFT code (58 atoms): 397 s on 32 vCPUs (Intel Xeon).", "search for the weakest cut, on the learned potential PET-MAD (113 atoms): 143 s on 16 vCPUs (AMD EPYC).", "r²SCAN relaxation and single point of the cleaved cell, in our DFT code (113 atoms): 275 s on 32 vCPUs (Intel Xeon).", "PBEsol relaxation of the bulk, in our DFT code (1 atoms): 8 s on 16 vCPUs (AMD EPYC).", "PBEsol single points of the bicrystal and the perfect crystal, in our DFT code (58 atoms): 593 s on 16 vCPUs (Intel Xeon).", "PBEsol single point of the cleaved cell, in our DFT code (113 atoms): 15 s on one H100.", "RPBE relaxation of the bulk, in our DFT code (1 atoms): 9 s on 16 vCPUs (AMD EPYC).", "RPBE single points of the bicrystal and the perfect crystal, in our DFT code (58 atoms): 648 s on 16 vCPUs (AMD EPYC 9755).", "RPBE single point of the cleaved cell, in our DFT code (113 atoms): 15 s on one H100.", "r²SCAN single points of the bicrystal and the perfect crystal, in our DFT code, 2 runs (112 to 226 atoms): 25 to 38 s each on one H100.", "search for the perfect crystal's weakest flat cut, on the learned potential PET-MAD (57 atoms): 34 s on 8 vCPUs (AMD EPYC).", "r²SCAN relaxation and single point of the cleaved cell, in our DFT code, 2 runs (57 atoms): 166 to 318 s each on 16 vCPUs (AMD EPYC, Intel Xeon)."]}